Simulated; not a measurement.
{"formula": "Ba4ZnIn", "space_group": "P4/mmm", "property": "relaxed structure and formation energy", "method": {"name": "r²SCAN+rVV10", "program": "dft", "known_error": "On layered crystals in our tests, it missed measured formation enthalpies by 0.08 eV per atom and volumes by 1.9% on average. Its competing phases and elements may have used any of our builds. Put on one zero, their energies agreed within 0.13 meV per atom in nine of ten, but about one magnetic run in fifty ended in another state."}, "notes": ["A learned potential took the relaxation's first steps, and DFT finished it. No distortion of lower symmetry was looked for, except any that an order of spins or orbitals brings, so the crystal may be unstable against one.", "The hull is built from a list of measured and predicted phases of these elements, in the same method. Most of those were relaxed by a learned potential and then loosely by DFT, which in a few left the potential's cell as it was.", "The states at the Fermi level are averaged over about 0.1 eV.", "A label such as Ba1 counts that element's sites, in the structure's order.", "The formation energy is relative to bcc Ba, hcp Zn and fcc In.", "Our list of phases has no other structure of this formula, so none was compared."], "caution": "Some of these results are doubtful; see the notes after them.", "values": {"formation_energy_eV_per_atom": -0.276, "energy_above_hull_meV_per_atom": 25, "cohesive_energy_eV_per_atom": 2.48, "band_gap_eV": 0.0, "states_at_fermi_level_per_eV_per_atom": 0.61, "unenhanced_sommerfeld_coefficient_mJ_per_K2_per_mol_of_atoms": 1.44, "density_g_per_cm3": 4.5, "volume_Å3_per_atom": 44.87, "magnetic_order": "ferromagnetic", "kind_of_order_is_decided_in_this_method": false, "net_moment_μB_per_formula_unit": 0.21, "dimensions_of_bonding": 2, "is_polar": false, "nearest_neighbours_Å": {"Ba–Zn": 3.5, "Ba–In": 3.59}, "neighbours": {"Ba1": "4 In at 3.59 Å and 5 Ba (1 at 4.09 and 4 at 4.18 Å)", "Ba2": "4 Zn at 3.50 Å and 5 Ba (1 at 3.77 and 4 at 4.18 Å)", "Zn": "8 Ba at 3.50 Å [cube]", "In": "8 Ba at 3.59 Å [cube]"}, "lowest_mixture_of_other_formulas": [{"formula": "Ba3In", "space_group": "P6_3/m", "share_of_atoms": 0.667, "formation_energy_eV_per_atom": -0.361, "structure_is_from": "OQMD"}, {"formula": "Ba2Zn3", "space_group": "Immm", "share_of_atoms": 0.208, "formation_energy_eV_per_atom": -0.208, "structure_is_from": "Alexandria"}, {"formula": "Ba2Zn", "space_group": "I4/mmm", "share_of_atoms": 0.125, "formation_energy_eV_per_atom": -0.144, "structure_is_from": "the Materials Project"}], "energy_above_that_mixture_meV_per_atom": 25}, "structure": {"cell": {"a": 4.175, "c": 15.445}, "sites": [["Ba", "2g", 0, 0, 0.3675], ["Ba", "2h", 0.5, 0.5, 0.122], ["Zn", "1a", 0, 0, 0], ["In", "1d", 0.5, 0.5, 0.5]], "relaxed_in": "r²SCAN+rVV10", "before_relaxation": {"source": "a calculated one from the Alexandria database", "space_group": "P4/mmm", "cell": {"a": 4.239, "c": 15.344}, "sites": [["Ba", "2g", 0, 0, 0.3654], ["Ba", "2h", 0.5, 0.5, 0.1255], ["Zn", "1a", 0, 0, 0], ["In", "1d", 0.5, 0.5, 0.5]]}}, "notes_on_the_results": {"notes": ["The strongest bonds, judged by their lengths, form layers, and the shortest contact between those is Ba–Ba at 4.81 Å.", "The relaxed crystal is itself among the listed phases, one from Alexandria.", "The magnetic order is undecided, since the lowest states are too close to rank with confidence. DFT often gives a metal weak moments that the real one lacks, so this one's may not be real."]}, "run_times": {"relaxation_and_ground_state": ["The learned potential PET-MAD, first guess at the structure, which DFT may not use (6 atoms): 11 s on 4 vCPUs (AMD EPYC).", "r²SCAN+rVV10 single point, 4 runs (6 atoms): from 9 s (144 k-points, light settings) to 35 s (32 k-points, spin-polarised) on 4 vCPUs (AMD EPYC), summing to 95 s.", "r²SCAN+rVV10 single point, 5 runs (12 atoms, 72 k-points, spin-polarised, light settings): 7 to 23 s each on 16 vCPUs (AMD EPYC), summing to 65 s.", "r²SCAN+rVV10 relaxation, 5 runs: from 15 s (6 atoms, 324 k-points, 5 steps) to 35 s (12 atoms, 200 k-points, spin-polarised, 4 steps) on 16 vCPUs (AMD EPYC), summing to 2.5 min.", "r²SCAN+rVV10 relaxation (12 atoms, 243 k-points, spin-polarised, 4 steps): 4.6 min on 32 vCPUs (AMD EPYC).", "r²SCAN+rVV10 single point with band energies (6 atoms, 400 k-points, bands at 102 k-points, spin-polarised): 22 s on 16 vCPUs (AMD EPYC).", "Together these used 3.6 vCPU-hours."]}}